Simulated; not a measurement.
{"formula": "Ce3Ga3Ge2O10S3", "space_group": "C2", "property": "relaxed structure and ground state", "method": {"name": "revPBE", "program": "dft", "in_general": "The crystal is relaxed with density functional theory in a plane-wave PAW code, using revPBE, a GGA functional, with spin. DFT starts from a learned potential's guess (PET-MAD or PET-OMat) where that lies near the starting structure, and from the starting structure too where the guess goes far. A few collinear magnetic orders are tried wherever a moment survives, and the relaxation keeps the starting symmetry unless such an order lowers it. All this is at 0 K, for perfectly ordered crystals, without zero-point energy, spin–orbit coupling, a Hubbard U or long-range dispersion forces.", "caveats": ["The starting structure is from Yan et al., Dalton Transactions, 2025, doi:10.1039/d5dt01100k."]}, "notes": ["Ce's 4f electrons are in the valence. Functionals often place such levels poorly, and we haven't tested revPBE on them."], "caution": "Some of these results are doubtful; see the notes after them.", "values": {"volume_Å3_per_atom": 16.53, "density_g_per_cm3": 4.93, "formation_energy_eV_per_atom": -1.969, "band_gap_eV": 0.11, "least_direct_gap_eV": 0.11, "magnetic_order": "ferromagnetic", "net_spin_moment_μB_per_formula_unit": 3.0, "largest_atomic_spin_moment_μB": 0.94}, "structure": {"cell": {"a": 17.761, "b": 10.405, "c": 7.512, "beta": 90.08}, "sites": [["Ce", "4c", 0.015, 0, 0.2498], ["Ce", "4c", 0.1803, 0.4349, 0.2517], ["Ce", "4c", 0.189, 0.4496, 0.7514], ["Ga", "2a", 0, 0.4399, 0], ["Ga", "2b", 0, 0.4392, 0.5], ["Ga", "4c", 0.0945, 0.7193, 0.5018], ["Ga", "4c", 0.0945, 0.7199, 0.9979], ["Ge", "4c", 0.1647, 0.1253, 0.013], ["Ge", "4c", 0.1649, 0.1256, 0.486], ["O", "2a", 0, 0.8029, 0], ["O", "2b", 0, 0.8021, 0.5], ["O", "4c", 0.0785, 0.0521, 0.9536], ["O", "4c", 0.0788, 0.0526, 0.545], ["O", "4c", 0.0894, 0.537, 0.4991], ["O", "4c", 0.0895, 0.5378, 0.0005], ["O", "4c", 0.1494, 0.1078, 0.2495], ["O", "4c", 0.1732, 0.2924, 0.975], ["O", "4c", 0.1746, 0.2926, 0.5234], ["O", "4c", 0.2461, 0.0318, 0.9723], ["O", "4c", 0.247, 0.0338, 0.5273], ["S", "4c", 0.0066, 0.3152, 0.2499], ["S", "4c", 0.1547, 0.7895, 0.2501], ["S", "4c", 0.1659, 0.7599, 0.75]], "relaxed_in": "revPBE", "starting_structure": "a measured one, from a paper's table", "before_relaxation": {"space_group": "P-62c", "cell": {"a": 10.099, "c": 7.474}, "sites": [["Ce", "6h", 0.0232, 0.3805, 0.25], ["Ga", "6g", 0.8097, 0, 0], ["Ge", "4f", "1/3", "2/3", 0.0131], ["O", "2c", "1/3", "2/3", 0.25], ["O", "6g", 0.177, 0, 0], ["O", "12i", 0.1599, 0.5038, 0.5337], ["S", "6h", 0.014, 0.6902, 0.25]]}}, "notes_on_the_results": {"notes": ["Relaxed Ce₃Ga₃Ge₂O₁₀S₃: space group C2, which is within 0.1 Å of space group Ama2, 42 atoms in the primitive cell, 16.53 Å³ per atom, 4.93 g/cm³", "The crystal began in space group P-62c with 42 atoms in the primitive cell, and lost some of that symmetry.", "Neighbours: Ce1 has 7 O at 2.32 to 2.80 Å and 2 S at 3.28 and 3.31 Å. Ce2 and Ce3 have 6 O at 2.34 to 2.75 Å and 2 S at 3.24 to 3.33 Å [more O from 3.31 Å]. Ga1, Ga2, Ga3 and Ga4 have 2 O at 1.89 to 1.90 Å (114 to 115° apart) and 2 S at 2.28 to 2.29 Å [GaO₂S₂ tetrahedron, angles 102 to 115°]. Ge1 and Ge2 have 4 O at 1.77 to 1.81 Å [GeO₄, with angles of 94 to 118°]. O1, O2, O5 and O6 have 2 Ga at 1.89 to 1.90 Å (125 to 126° apart) and 2 Ce at 2.68 to 2.80 Å. O3, O4, O8, O9, O10 and O11 have 1 Ge at 1.77 Å and 2 Ce at 2.32 to 2.56 Å. O7 has 2 Ge at 1.81 Å (159° apart) and 1 Ce at 2.64 Å. S1, S2 and S3 have 2 Ga at 2.28 to 2.29 Å (109 to 111° apart) and 2 Ce at 3.24 to 3.33 Å. The shortest Ga–Ga distance is 3.36 Å, Ce–Ge 3.45 Å, Ge–Ge 3.55 Å, Ce–Ga 3.71 Å and Ce–Ce 3.76 Å.", "Formation energy: −1.969 eV per atom, from fcc Ce (space group Fm-3m), α-Ga (space group Cmce), Ge (space group Fd-3m), O₂ molecules and orthorhombic S₈ (space group Fddd).", "Magnetism: undecided, since an order that lay near or below parallel spins in rougher runs has no final run on this structure. The results here are for the lowest that has one, which is ferromagnetic, with a net moment of 3.00 μB per formula unit (μ₀M = 0.101 T). The moments within atomic spheres, whose radii are about 0.4 of each atom's shortest bond and so grow with it, are Ce2 0.93, Ce3 0.94, Ce1 0.90 μB.", "This is the lowest state found from 17 collinear starts. On the structure to which parallel spins first relaxed, rougher runs with fewer k-points give the states these energies in meV per Ce, by the share of Ce–Ce pairs that are opposed: half at 3.77 Å, 2/3 at 5.32 Å and 2/3 at 5.97 Å, −45; half at 3.77 Å, none at 5.32 Å and none at 5.97 Å, −44; half at 3.77 Å, none at 5.32 Å and 2/3 at 5.97 Å, −44; parallel, 0; all at 3.77 Å, 2/3 at 5.32 Å and 2/3 at 5.97 Å, +22. With each relaxed and with the full k-points, the best other state lies 5.4 meV per Ce higher. The list leaves out further states, from +0.6 up.", "Parallel spins gain 57 meV per Ce by a distortion that changes the crystal's symmetry, to which an opposed order led. Much of that gain may come from another filling of the f orbitals, and not from the atoms' moves.", "Another order, which lay 0.6 meV per Ce above parallel spins in the rougher runs, has no final run on this state's structure. So their lead may be smaller, and none is counted.", "The list is from before parallel spins gained 57 meV per Ce, so its differences hold much of that gain, and aren't couplings of the spins.", "Band gap (revPBE): 0.11 eV, direct, at Γ. Both edges belong to the majority spin. The valence bands are as high at the zone-boundary point k = (1, 0, 0), to within 0.01 eV. Here k is in the reciprocal axes of the conventional cell."], "on_the_method": {"caveats": ["Another order, which lay 0.6 meV per Ce above parallel spins in the rougher runs, has no final run on this state's structure. So their lead may be smaller, and none is counted."]}}, "run_times": {"this_calculation": ["The learned potential PET-MAD, first guess at the structure, which DFT may not use (42 atoms): 15 s on 4 vCPUs (AMD EPYC).", "revPBE single point, 3 runs (42 atoms): from 81 s (36 k-points, light settings) to 5.6 min (36 k-points, spin-polarised, light settings) on 4 vCPUs, summing to 11 min.", "revPBE single point, 22 runs (spin-polarised): from 60 s (42 atoms, 4×4×4 k-mesh, light settings) to 17 min (84 atoms, 18 k-points, light settings) on 16 vCPUs, summing to 3.2 h.", "revPBE single point, 4 runs (84 atoms, spin-polarised, light settings): from 30 min (18 k-points) to 2.2 h (32 k-points) on 32 vCPUs, summing to 3.8 h.", "revPBE relaxation, 2 runs (spin-polarised): 13 min (42 atoms, 80 k-points, 11 steps) and 64 min (84 atoms, 18 k-points, 26 steps) on 16 vCPUs (AMD EPYC).", "revPBE relaxation (84 atoms, 36 k-points, spin-polarised, 4 steps): 75 min on 32 vCPUs (AMD EPYC).", "revPBE single point, with its SCF unconverged, 5 runs (spin-polarised, light settings): from 4.3 min (42 atoms, 36 k-points) to 37 min (84 atoms, 32 k-points) on 16 vCPUs, summing to 93 min.", "revPBE relaxation, with its SCF unconverged (84 atoms, 36 k-points, spin-polarised): 26 min on 16 vCPUs (AMD EPYC).", "revPBE single point with band energies, 2 runs (42 atoms, 60 k-points, spin-polarised): 12 min (bands at 19 k-points) and 19 min (bands at 77 k-points) on 16 vCPUs (Intel Xeon).", "Together these used 273 vCPU-hours."]}}